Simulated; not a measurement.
{"material": "Hf0.5Zr0.5O2 with C on 3.12% of the cation sites, stress-free", "series": ["Hf0.5Zr0.5O2 with 1 X on cation sites, in a cell of 32 formula units, stress-free: the element X changes", "Fluorite oxides with 1 C on cation sites, in a cell of 32 formula units, stress-free: the host changes", "Hf0.5Zr0.5O2 with n C on cation sites, in a cell of 32 formula units, stress-free: the number n changes"], "method": "Plane-wave PAW DFT in our DFT code, with static nuclei, in a neutral periodic cell of 32 formula units, Zr16Hf15CO64. Structures were searched with the learned potential PET-MAD, which also proposed the steps, and relaxed on r²SCAN+rVV10's forces at the k-point (¼, ¼, ¼). Values in r²SCAN, PBEsol and LDA are each relaxed again in that functional, on its own lattice, and HSE06's are single points on the r²SCAN+rVV10 structures. Energies, gaps and charges are taken on four k-points that include Γ, after a search for lower electronic states, which also tries spin in the main method, and in the others if the gap is narrow. A gap is between the last filled and the first empty level there, a defect's included. The smooth cutoff is centred at 570 eV, or 510 eV in HSE06. The cell's edges are free and its angles held. The polar phase's long axis is a, its polar and spacer layers alternate along b, and its polar axis is c. Space groups are those of the pure oxides. The starting state was tested for a plateau by relaxing its atoms further, towards 0.001 eV/Å, and then its cell if they moved, and any fall of over 0.5 meV per formula unit was kept. The reversed states and any minimum on a route weren't tested so. The cations are in one fixed quasi-random arrangement. Coordinations are Hoppe's effective ones, with their weighted bond lengths. The dopants' and vacancies' sites aren't searched again in the reversed state, so it can differ in energy. Uniform reversal is a climbing elastic band on which the rows of anions along c are held in step, as is the ions' net shift along a and b. The atoms are otherwise free. A barrier is its top over the starting state. That top wasn't tested for a second unstable direction, so a lower way may lie beside it. The polarisation is half the charge that a reversal moves along c, by Berry phases. Those phases, and the images' and the reversed state's energies, are at (¼, ¼, ¼). The steepest slope is the field along c at which the band's own path would run downhill throughout. Nothing is relaxed in a field, so it only estimates the intrinsic coercive field. Real films switch by nuclei and moving walls, at lower fields. The free path holds no atoms, and its barrier depends on the cell's size. It was searched with PET-MAD, on which its way between the saddles rests. The other methods have only the saddle that is highest in the main one.", "known_errors": ["The checks against measurements give mean differences, for r²SCAN+rVV10 unless another method is named. Our marks were set beforehand. A value's is in brackets, and changes between compositions or stresses have to be within 50% of their size, with 80% going the right way.", "The polarisation by the tetragonal route, against spontaneous ones inferred from Y-doped HfO2 films: 12% off on 3 values (mark 20%). This met our marks.", "That polarisation, against √3 times the remanent one of (111) HfO2 films with Ce, Y or Zr: 2.1 times as large on 5 values (mark 20%); the changes are 46% off; 2 of 2 go the right way. This missed our marks. A remanent value counts only the part of a film that is polar and switches.", "The steepest slope of a uniform reversal's energy against its polarisation, on the route where it's least, against the coercive fields along c of (111) HfO2 films with Ce, Y or Zr: 7.7 times as large on 5 values (mark 50%). This missed our marks. Films switch by nuclei and moving walls.", "Barriers have no measured values. Other dopants weren't checked, nor the effects of vacancies or strain.", "VASP's r²SCAN+rVV10 differs by 4% on 22 barriers (of 74 meV per formula unit on average).", "In undoped crystals, on 24 barriers (of 106 meV per formula unit on average), the differences from the RPA are 5% for r²SCAN+rVV10, 7% for r²SCAN, 5% for PBEsol, 9% for LDA and 12% for HSE06.", "The free path is searched twice, the second time harder, and the lower sound one is kept. ", "Our DFT code warns that the Berry phases' mesh is coarse, but 2×2×4 k-points changed 15 polarisations by 0.3% at most.", "Another quasi-random arrangement of the dopants changed 48 uniform barriers by 11% on average, and 37 meV per formula unit at most."], "starting_state": {"r²SCAN+rVV10": {"a_b_c_A": [5.25, 5.045, 5.067], "volume_per_cation_site_A3": 33.55, "by_element": {"C": {"coordination": 3.0, "bond_A": 1.288, "bader_charge_e": 2.36}, "Hf": {"coordination": 6.7, "bond_A": 2.13, "bader_charge_e": 2.73}, "Zr": {"coordination": 6.7, "bond_A": 2.142, "bader_charge_e": 2.69}, "O": {"coordination": 3.3, "bond_A": 2.094, "bader_charge_e": -1.35}}, "mean_anion_shifts_from_fluorite_A": {"tetragonal_along_a": 0.35, "polar_along_c": 0.274, "antipolar_along_c": 0.28}}, "gap_eV": {"r²SCAN+rVV10": 4.18, "HSE06": 5.31}}, "uniform_reversal": {"by the tetragonal structure": {"motion": "The threefold oxygens go back through their fluorite sites, and the same layers end polar.", "barrier_meV_per_formula_unit": {"r²SCAN+rVV10": 89.5, "r²SCAN": 89.0, "PBEsol": 82.6, "LDA": 85.3, "HSE06": 89.8}, "polarisation_uC_per_cm2": {"r²SCAN+rVV10": 51.4, "r²SCAN": 49.8, "PBEsol": 52.0, "LDA": 53.9}, "reversed_state's_energy_meV_per_formula_unit": {"r²SCAN+rVV10": -0.1, "r²SCAN": -0.1, "PBEsol": 0.1, "LDA": -0.3}, "no_field": "In r²SCAN+rVV10, r²SCAN, PBEsol and LDA the band takes another way, or is too irregular for one.", "r²SCAN+rVV10": {"tetragonal_minimum": "a distorted one, in which only 55% of the Hf and Zr that could have eight bonds keep them", "anions'_mean_travel_against_the_cations_A": 0.546, "effective_charge_of_an_anion_over_that_travel_e": -1.97, "images": {"charge_switched_uC_per_cm2": [0.0, 5.5, 11.0, 16.9, 23.0, 29.7, 36.9, 42.4, 44.3, 47.8, 51.6, 67.6, 80.8, 88.9, 94.3, 97.5, 102.7], "energy_meV_per_formula_unit": [0.0, 6.2, 20.6, 39.1, 56.0, 68.2, 76.6, 89.4, 65.0, 43.2, 40.0, 54.2, 51.0, 41.1, 38.8, 82.6, -0.1], "largest_force_left_eV_per_A": 0.07}}, "top": {"r²SCAN+rVV10": {"a_b_c_A": [5.203, 5.073, 5.073], "volume_per_cation_site_A3": 33.48, "by_element": {"C": {"coordination": 2.7, "bond_A": 1.314, "bader_charge_e": 2.18}, "Hf": {"coordination": 6.4, "bond_A": 2.123, "bader_charge_e": 2.73}, "Zr": {"coordination": 6.5, "bond_A": 2.142, "bader_charge_e": 2.69}, "O": {"bond_A": 2.093, "bader_charge_e": -1.35}}, "mean_anion_shifts_from_fluorite_A": {"tetragonal_along_a": 0.286, "polar_along_c": 0.048, "antipolar_along_c": 0.005}}, "gap_eV": {"r²SCAN+rVV10": 4.65, "HSE06": 5.81}}}, "with the layers changing roles": {"motion": "The spacer layers turn polar as the polar ones turn into spacers. Halfway is the Pbcn structure, or the tetragonal one where the antipolar shift vanishes.", "barrier_meV_per_formula_unit": {"r²SCAN+rVV10": 82.1, "r²SCAN": 75.8, "PBEsol": 77.9, "HSE06": 74.6}, "polarisation_uC_per_cm2": {"r²SCAN+rVV10": 47.3, "r²SCAN": 45.1, "PBEsol": 47.7, "LDA": 50.2}, "steepest_slope_as_a_field_there_and_back_MV_per_cm": {"r²SCAN+rVV10": [13.4, 7.8], "r²SCAN": [13.0, 7.7], "PBEsol": [13.1, 7.7], "LDA": [13.6, 6.7]}, "reversed_state's_energy_meV_per_formula_unit": {"r²SCAN+rVV10": 58.5, "r²SCAN": 52.6, "PBEsol": 55.7, "LDA": 64.4}, "antipolar_shift_near_halfway_A": {"r²SCAN+rVV10": 0.07, "r²SCAN": 0.09, "PBEsol": 0.06, "LDA": 0.03}, "r²SCAN+rVV10": {"anions'_mean_travel_against_the_cations_A": 0.51, "effective_charge_of_an_anion_over_that_travel_e": -1.94, "images": {"charge_switched_uC_per_cm2": [0.0, -0.4, 1.5, 4.0, 8.1, 14.4, 26.2, 43.2, 60.2, 71.1, 78.3, 86.5, 94.5], "energy_meV_per_formula_unit": [0.0, 0.0, 0.5, 3.0, 10.8, 28.0, 54.7, 64.9, 76.2, 82.1, 77.8, 65.2, 58.5], "largest_force_left_eV_per_A": 0.06}}, "top": {"r²SCAN+rVV10": {"a_b_c_A": [5.257, 5.081, 5.084], "volume_per_cation_site_A3": 33.95, "by_element": {"C": {"coordination": 3.0, "bond_A": 1.284, "bader_charge_e": 2.37}, "Hf": {"coordination": 6.2, "bond_A": 2.114, "bader_charge_e": 2.73}, "Zr": {"coordination": 6.1, "bond_A": 2.13, "bader_charge_e": 2.69}, "O": {"coordination": 3.0, "bond_A": 2.081, "bader_charge_e": -1.35}}, "mean_anion_shifts_from_fluorite_A": {"tetragonal_along_a": 0.324, "polar_along_c": -0.102, "antipolar_along_c": 0.14}}, "gap_eV": {"r²SCAN+rVV10": 4.44, "HSE06": 5.57}}}, "across the cation planes": {"motion": "The threefold oxygens go on through a plane of cations, by the Pbcm structure. That moves charge the opposite way to the other two routes.", "barrier_meV_per_formula_unit": {"r²SCAN+rVV10": 206.0, "r²SCAN": 215.1, "PBEsol": 210.7, "HSE06": 238.9}, "polarisation_uC_per_cm2": {"r²SCAN+rVV10": 69.6, "r²SCAN": 70.5, "PBEsol": 69.3, "LDA": 69.4}, "steepest_slope_as_a_field_there_and_back_MV_per_cm": {"r²SCAN+rVV10": [21.5, 32.6], "r²SCAN": [21.4, 31.7], "PBEsol": [21.6, 33.2]}, "reversed_state's_energy_meV_per_formula_unit": {"r²SCAN+rVV10": 0.4, "r²SCAN": 0.4, "PBEsol": 0.2, "LDA": -0.1}, "no_field": "In LDA the band takes another way, or is too irregular for one.", "r²SCAN+rVV10": {"anions'_mean_travel_against_the_cations_A": 0.72, "effective_charge_of_an_anion_over_that_travel_e": -2.02, "images": {"charge_switched_uC_per_cm2": [0.0, 21.8, 37.2, 55.5, 69.9, 89.3, 103.2, 119.0, 130.6, 139.3], "energy_meV_per_formula_unit": [0.0, 11.3, 51.2, 107.4, 187.2, 205.9, 185.3, 120.1, 46.7, 11.0, 0.4], "largest_force_left_eV_per_A": 0.06}}, "top": {"r²SCAN+rVV10": {"a_b_c_A": [5.289, 4.966, 5.028], "volume_per_cation_site_A3": 33.02, "by_element": {"C": {"coordination": 2.0, "bond_A": 1.159, "bader_charge_e": 2.42}, "Hf": {"coordination": 6.0, "bond_A": 2.106, "bader_charge_e": 2.71}, "Zr": {"coordination": 6.0, "bond_A": 2.122, "bader_charge_e": 2.67}, "O": {"coordination": 2.9, "bond_A": 2.073, "bader_charge_e": -1.34}}, "mean_anion_shifts_from_fluorite_A": {"tetragonal_along_a": 0.36, "polar_along_c": 0.632, "antipolar_along_c": 0.631}}, "gap_eV": {"r²SCAN+rVV10": 3.82, "HSE06": 5.01}}}}, "easiest_uniform_route": {"r²SCAN+rVV10": "with the layers changing roles", "r²SCAN": "with the layers changing roles", "PBEsol": "with the layers changing roles", "HSE06": "with the layers changing roles"}, "lowest_free_path_found": {"search": "PET-MAD relaxed 14 paths, towards 3 reversed states. The one that was kept, by its r²SCAN+rVV10 top, began as the route with the layers changing roles, taken as a moving front. It has 1 high summit in PET-MAD, of which r²SCAN+rVV10 refined 1.", "barrier_meV_per_formula_unit": {"r²SCAN+rVV10": 70.1, "r²SCAN": 64.5, "PBEsol": 65.2, "LDA": 70.9, "HSE06": 62.5}, "r²SCAN+rVV10": {"barrier_eV_per_cell": 2.24, "barrier_over_the_lowest_uniform_one": 0.85, "rows_of_oxygen_at_the_top": {"under a fifth of the way": 2, "on their way": 4, "over four fifths of the way": 10}}, "top": {"r²SCAN+rVV10": {"a_b_c_A": [5.247, 5.079, 5.097], "volume_per_cation_site_A3": 33.96, "by_element": {"C": {"coordination": 2.9, "bond_A": 1.283, "bader_charge_e": 2.37}, "Hf": {"coordination": 6.3, "bond_A": 2.116, "bader_charge_e": 2.73}, "Zr": {"coordination": 6.3, "bond_A": 2.134, "bader_charge_e": 2.69}, "O": {"bond_A": 2.084, "bader_charge_e": -1.35}}, "mean_anion_shifts_from_fluorite_A": {"tetragonal_along_a": 0.329, "polar_along_c": -0.142, "antipolar_along_c": 0.152}}, "gap_eV": {"r²SCAN+rVV10": 4.61, "HSE06": 5.75}}}, "changes": {"from": "Hf0.5Zr0.5O2, stress-free", "the barrier to uniform reversal by the tetragonal structure, in meV per formula unit": {"r²SCAN+rVV10": 27.3, "r²SCAN": 27.9, "PBEsol": 23.4, "LDA": 28.4, "HSE06": 30.4, "methods_agree_on_the_sign": "yes"}, "the barrier to uniform reversal with the layers changing roles, in meV per formula unit": "Not compared, as the two cases' bands pass by different structures halfway.", "the barrier to uniform reversal across the cation planes, in meV per formula unit": {"r²SCAN+rVV10": 57.8, "r²SCAN": 53.3, "PBEsol": 58.3, "HSE06": 57.4, "methods_agree_on_the_sign": "yes among these, but there is no value in LDA"}, "the barrier on the lowest free path found, in meV per formula unit": {"methods_agree_on_the_sign": "no", "note": "The two paths lead to different reversed states, by different routes, which the methods can rank differently."}, "the polarisation that reverses by the tetragonal structure, in μC/cm²": {"r²SCAN+rVV10": -2.4, "r²SCAN": -2.2, "PBEsol": -2.5, "LDA": -2.8, "methods_agree_on_the_sign": "yes"}, "the polarisation that reverses across the cation planes, in μC/cm²": {"r²SCAN+rVV10": 2.3, "r²SCAN": 2.0, "PBEsol": 2.3, "LDA": 2.7, "methods_agree_on_the_sign": "yes"}}, "r²SCAN+rVV10_structure_at_the_top_with_the_layers_changing_roles": {"cell_A": [[10.515, 0.0, 0.0], [0.0, 10.162, 0.0], [0.0, 0.0, 10.167]], "fractional_positions": {"C": "0.0541 0.8834 0.9918", "Hf": "0.0079 0.0046 0.5286; 0.9883 0.2615 0.7829; 0.0092 0.4886 0.5216; 0.9749 0.7598 0.2858; 0.2632 0.2683 0.5289; 0.2561 0.7662 0.5243; 0.4821 0.2560 0.2730; 0.4939 0.2653 0.7814; 0.5098 0.4964 0.0301; 0.5114 0.4995 0.5281; 0.4840 0.7627 0.2835; 0.7381 0.0131 0.7712; 0.7572 0.2494 0.0289; 0.7629 0.2647 0.5274; 0.7540 0.7529 0.0348", "Zr": "0.9826 0.2391 0.2564; 0.0060 0.5055 0.0305; 0.9975 0.7405 0.7545; 0.2350 0.0139 0.2725; 0.2465 0.0203 0.7658; 0.2480 0.2528 0.0240; 0.2361 0.5001 0.2786; 0.2400 0.5015 0.7778; 0.2733 0.7427 0.0271; 0.5029 0.0016 0.0225; 0.5058 0.0029 0.5276; 0.4970 0.7507 0.7687; 0.7349 0.0082 0.2695; 0.7408 0.4981 0.2787; 0.7430 0.5034 0.7832; 0.7536 0.7663 0.5312", "O": "0.1496 0.1327 0.1398; 0.0727 0.1038 0.3712; 0.1747 0.1063 0.6018; 0.1078 0.1326 0.8563; 0.0964 0.3776 0.1535; 0.1473 0.3731 0.4069; 0.1109 0.3669 0.6517; 0.1425 0.3818 0.9031; 0.1662 0.6154 0.1276; 0.0727 0.6076 0.3731; 0.1543 0.6222 0.6317; 0.0962 0.6285 0.8846; 0.0780 0.8657 0.1139; 0.1387 0.8629 0.3819; 0.1086 0.8733 0.6485; 0.1571 0.8887 0.9169; 0.3995 0.1374 0.1285; 0.3258 0.1549 0.3727; 0.4141 0.1505 0.6297; 0.3491 0.1428 0.8802; 0.3484 0.3839 0.1521; 0.3965 0.3898 0.4043; 0.3610 0.3946 0.6544; 0.3948 0.3876 0.9035; 0.4178 0.6418 0.1305; 0.3256 0.6513 0.3750; 0.4093 0.6480 0.6199; 0.3463 0.6380 0.8749; 0.3404 0.8833 0.1528; 0.3877 0.8936 0.4028; 0.3570 0.8897 0.6487; 0.4065 0.8780 0.8982; 0.6450 0.1171 0.1264; 0.5725 0.1121 0.3723; 0.6655 0.1167 0.6190; 0.5888 0.1169 0.8739; 0.5993 0.3677 0.1535; 0.6444 0.3720 0.4050; 0.6096 0.3732 0.6533; 0.6432 0.3726 0.9029; 0.6646 0.6052 0.1252; 0.5775 0.6130 0.3760; 0.6565 0.6218 0.6355; 0.5913 0.6181 0.8847; 0.5898 0.8661 0.1462; 0.6379 0.8708 0.4006; 0.6071 0.8778 0.6532; 0.6711 0.8812 0.9049; 0.8844 0.1333 0.1317; 0.8259 0.1452 0.3793; 0.9198 0.1504 0.6238; 0.8354 0.1533 0.8669; 0.8481 0.3836 0.1492; 0.8946 0.3843 0.3999; 0.8587 0.3917 0.6530; 0.8933 0.3943 0.9034; 0.9108 0.6395 0.1361; 0.8259 0.6499 0.3804; 0.9068 0.6371 0.6218; 0.8422 0.6522 0.8788; 0.8329 0.8660 0.1740; 0.8905 0.8878 0.4165; 0.8586 0.8856 0.6693; 0.9481 0.8758 0.9346"}}, "notes_on_the_results": {"doubts": ["In LDA the band across the cation planes settled on another way than in r²SCAN+rVV10, so its top (159.3 meV per formula unit) isn't counted as this route's barrier."]}, "run_times": ["tighter r²SCAN+rVV10 relaxations of the phases in our DFT code, 4 runs (96 atoms): 60 to 94 s each on 8 vCPUs (AMD EPYC).", "one route's r²SCAN+rVV10 relaxations and elastic bands in our DFT code, with starts and steps from PET-MAD, 4 runs (96 atoms): 936 to 2,432 s each on 8 vCPUs (AMD EPYC, Intel Xeon).", "a search for paths with PET-MAD, and its r²SCAN+rVV10 saddles in our DFT code, 2 runs (96 atoms): 2,239 to 3,387 s each on 8 vCPUs (AMD EPYC, Intel Xeon).", "r²SCAN+rVV10 single points in our DFT code, with a search for lower electronic states and Bader charges (96 atoms): 2,456 s on 8 vCPUs (Intel Xeon).", "the phases, bands and saddle relaxed again in r²SCAN, in our DFT code, with steps from PET-MAD (96 atoms): 3,627 s on 8 vCPUs (Intel Xeon).", "tighter r²SCAN relaxations of the phases in our DFT code (96 atoms): 237 s on 8 vCPUs (AMD EPYC).", "r²SCAN single points in our DFT code, with a search for lower electronic states (96 atoms): 626 s on 8 vCPUs (AMD EPYC).", "the phases, bands and saddle relaxed again in PBEsol, in our DFT code, with steps from PET-MAD (96 atoms): 1,457 s on 8 vCPUs (AMD EPYC).", "tighter PBEsol relaxations of the phases in our DFT code (96 atoms): 303 s on 8 vCPUs (Intel Xeon).", "PBEsol single points in our DFT code, with a search for lower electronic states (96 atoms): 294 s on 8 vCPUs (Intel Xeon).", "the phases, bands and saddle relaxed again in LDA, in our DFT code, with steps from PET-MAD (96 atoms): 4,713 s on 8 vCPUs (Intel Xeon).", "tighter LDA relaxations of the phases in our DFT code (96 atoms): 291 s on 8 vCPUs (Intel Xeon).", "LDA single points in our DFT code, with a search for lower electronic states (96 atoms): 156 s on 8 vCPUs (AMD EPYC).", "HSE06 single points in our DFT code, with a search for lower electronic states (96 atoms): 3,648 s on 16 vCPUs (Intel Xeon).", "r²SCAN+rVV10 single points in our DFT code, with a search for lower electronic states and Berry phases (96 atoms): 3,069 s on 8 vCPUs (Intel Xeon).", "r²SCAN single points in our DFT code, with a search for lower electronic states and Berry phases (96 atoms): 6,800 s on 8 vCPUs (Intel Xeon).", "PBEsol single points in our DFT code, with a search for lower electronic states and Berry phases (96 atoms): 825 s on 8 vCPUs (Intel Xeon).", "LDA single points in our DFT code, with a search for lower electronic states and Berry phases (96 atoms): 801 s on 8 vCPUs (Intel Xeon).", "HSE06 single points in our DFT code, with a search for lower electronic states (96 atoms): 13 s on one H100."]}